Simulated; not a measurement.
{"title": "A matched pair for the selective deposition of Mo: MoF₆, with no inhibitor, on O-covered W and on Si₃N₄", "precursor": "MoF₆ [molybdenum hexafluoride]", "co-reactant": "H₂ [hydrogen]", "series": ["Selective deposition: MoF₆ [molybdenum hexafluoride], with no inhibitor, on two surfaces. The first is each member in turn, and the second is amorphous Si₃N₄ with 4.3 NH₂ and 4.3 NH per nm²"], "method": "Plane-wave PAW DFT, on periodic slabs. Learned potentials quenched any glass and proposed the poses and paths, and r²SCAN+rVV10 refined the lowest, so it gives the structures, bond lengths and charges. The other functionals' energies are single points on those structures, with hybrids only where the slab has a gap. A lower pose or path may exist, and only a few sorts of first reaction were searched.", "known_errors": "Such calculations failed our test of whether they predict a measured selectivity. A kinetic rule, which we fixed beforehand, turned their energies into a call of growth on one surface, on the other, or with no selectivity. It was right for 22 of 50 published cases (44%), where always saying “no selectivity” is right for 25. Of the 25 selective cases it got 6 and had 3 backwards, and it called 9 of the other 25 selective. Where all the functionals agreed it was right for 19 of 38. On 24 further cases it got 11, as does that same guess. This tests the slabs, the energies and that rule together, and says nothing of any one energy's accuracy. The simpler comparisons of rates that are given here weren't tested themselves, and neither they nor the methods' agreement should be read as a forecast of whether or where a film grows. Each surface is one small, ideal patch, which is taken to stay as it is. A rate is that of the most reactive site that was found, however scarce, so a face with few such sites can seem as reactive as one with many. Steps, grain boundaries, dirt, later reactions, the precursor's decomposition in the gas and the growth of nuclei are left out, so a ratio of first steps' rates isn't a film's selectivity. This method's transition states missed our check against measurements: r²SCAN+rVV10 put 18 of 19, mostly of small molecules on silicon and metals, lower against the gas than experiments do, and was off by 0.38 eV on average (76% of their mean size, or 3.7 decades in a rate at 250 °C), and rev-vdW-DF2 by 0.30 eV (59%). A second check judged r²SCAN+rVV10's mean errors by pass marks that we fixed beforehand. Its measurements are mostly of small molecules, and its desorptions mostly of weakly bound ones, near 200 K. The 55 free-energy barriers to desorption from metals were 22% off, mostly too high, which passes, but is no better than guessing one value for all (rev-vdW-DF2 was 30% off, mostly too low, and misses). Without Au and Ag r²SCAN+rVV10's error is 32%, which would miss. The 31 on bare oxides and graphite were 18% off, which passes (rev-vdW-DF2 was 29% off, and misses). The 20 prefactors of desorption were 1.5 decades off, mostly too high, which only just passes, but is no better than guessing one value for all. The 16 free-energy barriers to a first reaction on metals were 26% off, mostly too low, which misses (rev-vdW-DF2 was 26% off, mostly too low, and misses). The 14 free-energy barriers to a layer's decomposition on metals were 51% off, mostly too high, which misses, and is no better than guessing one value for all (rev-vdW-DF2 was 50% off, and misses). The worst was four times too high, in a perfect layer that left its fragments no free site, and 3 more layers gave no value. The 10 chances that a precursor reacts at a collision were 4.2 decades off, too high in 8, which misses, and is no better than guessing one value for all (rev-vdW-DF2 was 4.0 decades off, too high in 8, and misses). About half of those references are our estimates from the dose that saturates a face, whereas the calculation is for its best site. The 12 chances that H₂ or CH₄ reacts at a collision with a metal were 1.6 decades off, too high in 12, which passes (rev-vdW-DF2 was 1.0 decades off, too high in 10, and passes). The 43 full layers' densities were 27% off, which misses. On metals the outcome was right for 42 of 43 molecules that react on heating, and 18 of 27 that leave whole, which misses. Another 5 of its slowest cases hadn't ended. No rate was checked for a precursor of Mo, Ru or Hf, on a native oxide, or for any precursor on a layer. The Si₃N₄ slab isn't in its lowest form. The values here count from the slab as it was prepared, unless they say otherwise.", "definitions": "Energies are electronic ones, in eV, with no zero-point term. A binding energy, a top and a reaction energy count from the surface and the molecule apart, and are negative where they lie lower. A reaction's top is its highest saddle, or what stands in for one, and its products may lie higher still. Its barrier is that top above the whole molecule's bound state, as it's given. No barrier was searched between that state and the gas or a path's start, so the desorption barrier is taken as the binding's size. A reaction's values are those of the site where its path was followed, and its product may lie lower at another. A table of the fastest reaction's rates takes each method's own fastest at each temperature. A star marks what is bound to the surface, and ·H a molecule or ligand that has taken up a hydrogen.", "rates": {"about": "Rates are by transition-state theory, from each named method's energies on r²SCAN+rVV10's structures, with a value for each temperature. The spread is the range of the methods' logarithms. rev-vdW-DF2 and optB88-vdW are close kin, so their agreement shows little. Gases are ideal, with their translation, rigid rotation, symmetry number and spin. Calculated vibrations are r²SCAN+rVV10's harmonic ones, of the whole molecule and of the surface's light atoms that it engages. A small imaginary one counts as real, and any under 50 cm⁻¹ is raised to that. Estimated vibrations come from a rule of ours, which turns a gas's rigid motions into soft vibrations and is fitted to calculated ones, so their prefactors are only typical ones. On 919 calculated states, most of them outside that fit, it misses the free energy's thermal part by 12% on average (about 13-fold in a rate at 280 °C), and by far more with bulky ligands, so it's shifted to match a like calculated state where there is one. Every site is taken to cover 0.2 nm², to match the calculated one, to ignore its neighbours and to trap each molecule that strikes it while it's empty. Desorption follows from that by detailed balance. “At once” marks a constant over kT/h, about 10¹³ s⁻¹, where this theory fails and no spread is given. A reaction's rate is how fast an unreacted site is converted for good, if that were its only reaction. A product can fall back until its by-product leaves, or until a further step uses it up, which is assumed to take a second. Only the time that a site spends unreacted is counted, so a rate can exceed that step's. An H atom that splits off an arriving molecule on a metal is assumed not to return. The rate includes the wait for a molecule, so it can't exceed the collisions, and methods that all reach that limit may still differ on the barrier. Tunnelling, other conformers and a weakly bound molecule's free gliding are left out, so the spread isn't the whole error. These are single steps on an ideal face, and not rates of growth.", "celsius": [250, 400, 550], "pressures_Pa": {"precursor": 10, "co-reactant": 100}}, "surfaces": {"O-covered W": {"is": "W(110), with half a layer of O in threefold hollows (2×1)", "work_function_eV": {"r²SCAN+rVV10": 5.13}}, "Si₃N₄": {"is": "amorphous Si₃N₄ with 4.3 NH₂ and 4.3 NH per nm²", "note": "This is one patch of 1.2 nm² of one glass, whose sites differ from each other and from other patches'. Its top has tetrahedra that share an edge, which may be unusually reactive.", "slab's_band_edges_from_the_vacuum_eV": {"r²SCAN+rVV10": {"highest_filled": -4.53, "lowest_empty": -0.76}, "HSE06-D3(BJ)": {"highest_filled": -5.15, "lowest_empty": -0.75}}}}, "precursor_on_the_clean_surfaces": {"O-covered W": {"cell": "1.13 nm², 72 atoms before the gas, 3×3 k-points and 570 eV", "doubts": ["Some of these results are doubtful; see the notes after them."], "whole_molecule": {"held_by": "3 bonds between its F and the face's W and 3 bonds between its Mo and the face's W", "shortest_distances_Å": {"its F to the face's W": 2.06, "its Mo to the face's W": 3.08}, "its_most_stretched_bond": "Mo–F, by 16%", "bader_charge_of_the_bound_molecule_e": -1.34, "binding_energy_eV": {"r²SCAN+rVV10": -1.91, "rev-vdW-DF2": -1.22, "optB88-vdW": -1.34, "spread": "0.69 eV (36%)"}, "vibrations": "calculated", "desorption": {"log10_prefactor_per_second_at_400_C": 16.7, "log10_rate_constant_per_second": {"r²SCAN+rVV10": [-0.5, 3.4, 5.8], "rev-vdW-DF2": [6.1, 8.5, 10.0], "optB88-vdW": [5.0, 7.7, 9.3], "spread": [6.6, 5.1, 4.2]}}}, "fastest_reaction_by_r²SCAN+rVV10_at_400_C": {"equation": "MoF₆ → MoF₅* + F*", "doubts": ["Some of these results are doubtful; see the notes after them."], "sort": "scission of its Mo–F bond", "lengths_at_its_top_Å": {"Mo–F, parting": 2.21}, "bader_charge_of_the_gas's_atoms_at_its_end_e": -1.76, "barrier_eV": {"r²SCAN+rVV10": 0.1, "rev-vdW-DF2": 0.1, "optB88-vdW": 0.11, "spread": "0.01 eV (10%)"}, "reaction_energy_eV": {"r²SCAN+rVV10": -2.09, "rev-vdW-DF2": -1.24, "optB88-vdW": -1.37, "spread": "0.85 eV (41%)"}, "vibrations": "calculated", "log10_prefactor_per_second_at_400_C": 12.7, "notes_on_the_results": {"doubts": ["By r²SCAN+rVV10 at 400 °C its product mostly falls back, so its rate rests on the assumed further step, and would be higher if that is quicker, as when its parts move apart on the metal or one of them desorbs."]}}, "notes_on_the_results": {"doubts": ["The face has rearranged under the bound molecule, in that 2 of its W–O bonds parted. The binding includes that, and no barrier to it was searched for."]}}, "Si₃N₄": {"cell": "1.16 nm², 105 atoms before the gas, 1×1 k-points and 570 eV", "whole_molecule": {"held_by": "1 bond between its Mo and the face's N and 4 hydrogen bonds between its F and the face's H", "shortest_distances_Å": {"its Mo to the face's N": 2.32, "its F to the face's H": 2.12}, "bader_charge_of_the_bound_molecule_e": -0.38, "binding_energy_eV": {"r²SCAN+rVV10": -1.23, "rev-vdW-DF2": -0.95, "optB88-vdW": -1.14, "HSE06-D3(BJ)": -1.15, "spread": "0.28 eV (23%)"}, "vibrations": "calculated", "desorption": {"log10_prefactor_per_second_at_400_C": 17.3, "log10_rate_constant_per_second": {"r²SCAN+rVV10": [7.0, 9.3, 10.8], "rev-vdW-DF2": [9.7, 11.4, 12.5], "optB88-vdW": [7.9, 10.0, 11.3], "HSE06-D3(BJ)": [7.8, 9.9, 11.3], "spread": [2.7, 2.1, 1.7]}}}, "fastest_reaction_by_r²SCAN+rVV10_at_400_C": {"equation": "N–H* + MoF₆ → N–MoF₅* + HF", "doubts": ["Some of these results are doubtful; see the notes after them."], "sort": "exchange of its F with the face's N–H", "lengths_at_its_top_Å": {"N–H, parting": 1.43, "Mo–F, parting": 1.9, "Mo–N, forming": 2.2}, "barrier_eV": {"r²SCAN+rVV10": 0.59, "rev-vdW-DF2": 0.58, "optB88-vdW": 0.62, "HSE06-D3(BJ)": 0.6, "spread": "0.04 eV (7%)"}, "reaction_energy_with_the_by_product_in_the_gas_eV": {"r²SCAN+rVV10": -0.37, "rev-vdW-DF2": -0.33, "optB88-vdW": -0.47, "HSE06-D3(BJ)": -0.64, "spread": "0.31 eV (84%)"}, "desorption_barrier_of_the_by_product_eV": {"r²SCAN+rVV10": 0.44, "rev-vdW-DF2": 0.39, "optB88-vdW": 0.44, "HSE06-D3(BJ)": 0.35, "spread": "0.09 eV (20%)"}, "vibrations": "calculated", "log10_prefactor_per_second_at_400_C": 12.1, "notes_on_the_results": {"doubts": ["Another proposed path, which might be lower, came to nothing in DFT."]}}, "other_reactions": [{"equation": "MoF₆ → MoF₅* + F*, opening one of the face's Si–N bonds", "r²SCAN+rVV10": {"reaction_energy_eV": -1.85}, "notes_on_the_results": {"doubts": ["At 400 °C its product mostly falls back."]}}]}}, "co_reactant_on_the_clean_surface": {"O-covered W": {"cell": "1.13 nm², 72 atoms before the gas, 3×3 k-points and 540 eV", "whole_molecule": {"held_by": "no bond or hydrogen bond, going by distances", "shortest_distances_Å": {"its H to the face's W": 3.4}, "bader_charge_of_the_bound_molecule_e": 0.0, "binding_energy_eV": {"r²SCAN+rVV10": -0.06, "rev-vdW-DF2": -0.06, "optB88-vdW": -0.07, "spread": "0.01 eV"}, "vibrations": "calculated", "desorption": {"log10_prefactor_per_second_at_400_C": 11.2, "log10_rate_constant_per_second": {"r²SCAN+rVV10": [11.7, 11.6, 11.6], "rev-vdW-DF2": [11.8, 11.7, 11.6], "optB88-vdW": [11.6, 11.6, 11.5], "spread": [0.2, 0.1, 0.1]}}}, "fastest_reaction_by_r²SCAN+rVV10_at_400_C": {"equation": "H₂ → H* + H*", "doubts": ["Some of these results are doubtful; see the notes after them."], "sort": "a reaction in which its H–H bond parts", "lengths_at_its_top_Å": {"H–H, parting": 0.76}, "bader_charge_of_the_gas's_atoms_at_its_end_e": -0.85, "barrier_eV": {"r²SCAN+rVV10": 0.07, "rev-vdW-DF2": 0.11, "optB88-vdW": 0.13, "spread": "0.06 eV"}, "top_eV": {"r²SCAN+rVV10": 0.01, "rev-vdW-DF2": 0.06, "optB88-vdW": 0.05, "spread": "0.05 eV"}, "reaction_energy_eV": {"r²SCAN+rVV10": -1.09, "rev-vdW-DF2": -0.88, "optB88-vdW": -0.78, "spread": "0.31 eV (28%)"}, "vibrations": "calculated and estimated", "log10_prefactor_per_second_at_400_C": 10.4, "notes_on_the_results": {"doubts": ["By r²SCAN+rVV10 at 400 °C its H could return within a second, so its rate holds only if that H is carried off.", "Its saddle is very loose, or another motion's."]}}, "log10_rate_of_the_fastest_reaction_per_site_per_second": {"r²SCAN+rVV10": [4.3, 4.5, 4.6], "rev-vdW-DF2": [3.8, 4.1, 4.3], "optB88-vdW": [3.9, 4.1, 4.3], "spread": [0.5, 0.4, 0.3]}, "other_reactions": [{"equation": "H₂ → H* + H*, on the face's metal atoms", "r²SCAN+rVV10": {"top_eV": 0.0, "reaction_energy_eV": -1.1}}, {"equation": "H₂ → H* + H*, with one H going to the face's O", "doubts": ["Some of these results are doubtful; see the notes after them."], "r²SCAN+rVV10": {"top_eV": 0.83, "reaction_energy_eV": -0.19}, "notes_on_the_results": {"doubts": ["At 400 °C its product mostly falls back.", "Another proposed path, which might be lower, came to nothing in DFT."]}}]}}, "co_reactant_on_what_the_precursor_leaves_at_250_C": {"Si₃N₄": {"the_fragment": "It's the product of N–H* + MoF₆ → N–MoF₅* + HF. The fragment is taken as given. By r²SCAN+rVV10 at 250 °C and 10 Pa it forms at 10^4.0 s⁻¹ for each site. That first reaction has doubts of its own. An atom that is called the face's may be the fragment's.", "cell": "1.16 nm², 110 atoms before the gas, 1×1 k-points and 570 eV", "whole_molecule": {"held_by": "no bond or hydrogen bond, going by distances", "shortest_distances_Å": {"its H to the face's Si": 3.14}, "bader_charge_of_the_bound_molecule_e": 0.0, "binding_energy_eV": {"r²SCAN+rVV10": -0.08, "rev-vdW-DF2": -0.09, "optB88-vdW": -0.11, "HSE06-D3(BJ)": -0.1, "spread": "0.03 eV"}, "vibrations": "calculated", "desorption": {"log10_prefactor_per_second_at_400_C": 12.4, "log10_rate_constant_per_second": {"r²SCAN+rVV10": [12.7, 12.6, 12.6], "rev-vdW-DF2": [12.6, 12.6, 12.5], "optB88-vdW": [12.4, 12.4, 12.4], "HSE06-D3(BJ)": [12.5, 12.5, 12.4], "spread": [0.3, 0.2, 0.2]}}}, "fastest_reaction_by_r²SCAN+rVV10_at_400_C": {"equation": "MoF₅* + H₂ → MoHF₄* + HF", "doubts": ["Some of these results are doubtful; see the notes after them."], "sort": "transfer of its hydrogen to the fragment's F", "lengths_at_its_top_Å": {"H–H, parting": 2.05, "Mo–F, parting": 3.18, "Mo–H, forming": 1.65}, "barrier_eV": {"r²SCAN+rVV10": 0.89, "rev-vdW-DF2": 0.95, "optB88-vdW": 1.01, "HSE06-D3(BJ)": 0.98, "spread": "0.12 eV (13%)"}, "top_eV": {"r²SCAN+rVV10": 0.81, "rev-vdW-DF2": 0.86, "optB88-vdW": 0.9, "HSE06-D3(BJ)": 0.88, "spread": "0.09 eV (11%)"}, "reaction_energy_with_the_by_product_in_the_gas_eV": {"r²SCAN+rVV10": 1.25, "rev-vdW-DF2": 1.23, "optB88-vdW": 1.31, "HSE06-D3(BJ)": 0.86, "spread": "0.45 eV (36%)"}, "the_same_with_the_product_settled_to_a_lower_form_which_the_rates_do_not_use_eV": {"r²SCAN+rVV10": 1.02, "rev-vdW-DF2": 0.99, "optB88-vdW": 1.09, "HSE06-D3(BJ)": 0.54, "spread": "0.55 eV (54%)"}, "desorption_barrier_of_the_by_product_eV": {"r²SCAN+rVV10": 0.64, "rev-vdW-DF2": 0.59, "optB88-vdW": 0.63, "HSE06-D3(BJ)": 0.6, "spread": "0.05 eV (8%)"}, "vibrations": "calculated", "log10_prefactor_per_second_at_400_C": 9.0, "notes_on_the_results": {"doubts": ["Its saddle is very loose, or another motion's."]}}, "log10_rate_of_the_fastest_reaction_per_site_per_second": {"r²SCAN+rVV10": [-6.8, -4.6, -3.3], "rev-vdW-DF2": [-7.2, -5.0, -3.6], "optB88-vdW": [-7.6, -5.2, -3.8], "HSE06-D3(BJ)": [-7.3, -5.1, -3.7], "spread": [0.8, 0.6, 0.5]}}}, "comparison": {"about": "These are calculated steps on ideal slabs, and no forecast of whether or where a film grows, even where the methods agree. A rule that we built on such steps called 22 of 50 published cases of selective deposition rightly (44%), where always saying “no selectivity” gets 25. What follows comes from the same states as the rates above. The precursor's uptake is how often an empty site gains it for at least a second. Where the bound molecule stays that long, every collision is assumed to count, less any that a calculated saddle before that state turns back. Otherwise it's the collisions times the chance of its likeliest reaction that leaves its central atom there. It has a range where a product can fall back or carry that atom off, or where the whole molecule, if it ignored its neighbours, would fill most sites but leaves within a second, as the further step that uses that state up takes a second or no time. Where r²SCAN+rVV10 has a by-product leave within that second, its calculated exit is the further step, and gives no range.", "log10_of_the_precursor's_uptake_on_O-covered W_over_that_on_Si₃N₄": {"r²SCAN+rVV10": [0.2, "-0.8 to 1.0", "-2.7 to 1.7"], "rev-vdW-DF2": ["-3.6 to 2.2", "-5.3 to 2.9", "-6.4 to 3.3"], "optB88-vdW": ["-4.0 to 0.5", "-5.4 to 1.8", "-7.5 to 2.4"], "spread": [4.2, 4.6, 4.8]}, "at_400_C": "By r²SCAN+rVV10, on O-covered W the precursor is taken up by reacting (MoF₆ → MoF₅* + F*), at about 10^2 s⁻¹, or at about 10^4 s⁻¹ if the whole molecule, which fills most sites but leaves within a second, is used up at once. On Si₃N₄ the precursor is taken up by reacting (N–H* + MoF₆ → N–MoF₅* + HF), at about 10^3 s⁻¹. Its calculated uptake is left undecided between the two by all 3 methods. It's over 1 s⁻¹ on both by r²SCAN+rVV10."}, "run_times": {"about": "Measured hours of all the calculations that this pair draws on, most of which other records share. A card is a GPU.", "programs": ["dft", "dft", "PET-MAD-S 1.6.0", "simple-dftd3 1.7"], "r²SCAN+rVV10": {"core_hours": 727.31}, "rev-vdW-DF2": {"core_hours": 44.39}, "optB88-vdW": {"core_hours": 44.37}, "HSE06-D3(BJ)": {"core_hours": 2.89, "card_hours": 0.09}, "searches, and other runs": {"core_hours": 169.02, "card_hours": 0.1}}}